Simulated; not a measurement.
{"formula": "Ca3Mg4Ge4", "space_group": "Immm", "property": "electric field gradients and quadrupole couplings", "method": {"name": "r²SCAN", "program": "dft", "known_error": "In our tests on 74 crystals, 83 quadrupole couplings of various elements lay typically 10% from the measured ones, and within 25% four times in five, though small ones can be far off."}, "notes": ["The gradients are for atoms at rest. Vzz is the tensor's principal value of largest size. A coupling is the size of eQVzz/h, for the isotope's tabulated quadrupole moment Q (Stone, IAEA, INDC(NDS)-0833, 2021). A site's number counts its element's sites in the structure's order."], "caution": "Some of these results are doubtful; see the notes after them.", "values": {"sites": {"Ca1": {"Vzz_1e21_V_per_m2": 1.49, "asymmetry": 0.57, "isotope": "43Ca", "quadrupole_coupling_size_MHz": 1.47, "highest_NQR_line_MHz": 0.304}, "Ca2": {"Vzz_1e21_V_per_m2": -1.49, "asymmetry": 0.86, "isotope": "43Ca", "quadrupole_coupling_size_MHz": 1.47, "highest_NQR_line_MHz": 0.291}, "Mg": {"Vzz_1e21_V_per_m2": -0.51, "asymmetry": 0.47, "Vzz_axis": "at 14° to its shortest bond (to Ge)", "isotope": "25Mg", "quadrupole_coupling_size_MHz": 2.48, "highest_NQR_line_MHz": 0.715}, "Ge1": {"Vzz_1e21_V_per_m2": 15.1, "asymmetry": 0.29, "isotope": "73Ge", "quadrupole_coupling_size_MHz": 71.7, "highest_NQR_line_MHz": 11.9}, "Ge2": {"Vzz_1e21_V_per_m2": -2.55, "asymmetry": 0.54, "isotope": "73Ge", "quadrupole_coupling_size_MHz": 12.1, "highest_NQR_line_MHz": 1.97}}}, "structure": {"cell": {"a": 4.483, "b": 7.336, "c": 14.952}, "sites": [["Ca", "2a", 0, 0, 0], ["Ca", "4j", 0.5, 0, 0.3866], ["Mg", "8l", 0, 0.2985, 0.3281], ["Ge", "4h", 0, 0.1806, 0.5], ["Ge", "4i", 0, 0, 0.2173]], "relaxed_in": "r²SCAN", "starting_structure": "a calculated one from the Alexandria database"}, "ground_state": {"method": "r²SCAN", "program": "dft", "energy_above_hull_meV_per_atom": 19, "magnetic_order": "none"}, "notes_on_the_results": {"notes": ["At Ca1, Ca2, Ge1 and Ge2, a coarser mesh of k-points may change the gradient by up to a quarter, or by 0.04 × 10²¹ V/m² where it is small.", "Where the asymmetry is near 1, Vzz's sign and axis say little."]}, "run_times": {"this_property": ["r²SCAN single point with electric field gradients, 2 runs (11 atoms): 8 s (432 k-points) and 14 s (960 k-points) on 16 vCPUs (AMD EPYC)."]}}